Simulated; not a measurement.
{"formula": "Ca2Sc2Si2O", "space_group": "I4/mmm", "property": "optical response and colour of a metal", "method": {"name": "r²SCAN", "program": "dft", "known_error": "In our tests on 21 metals, its reflectance near 633 nm missed the measured one by 4 percentage points in the median, but by 19 to 28 in copper, TiN and AuAl₂, and in an earlier test by 38 in VN."}, "notes": ["The spectrum is that of independent particles, without local fields or spin–orbit coupling. The free electrons' damping isn't calculated, but taken as 0.1 eV. The transitions between bands are smeared by 0.1 eV, and their lifetimes, which would smooth peaks and dips, are left out.", "A reflectance is a flat surface's at normal incidence, and the colour is that of its mirror reflection in daylight. They and ε are means over polarisations. The film is free-standing and has that mean ε, and the sunlight is AM1.5G. The sphere is far smaller than the wavelength, and a value for a range is a mean over photon energy. The dip is the lowest clear local minimum from 390 to 750 nm, and its place is only rough."], "caution": "Some of these results are doubtful; see the notes after them.", "structure": {"cell": {"a": 4.308, "c": 15.423}, "sites": [["Ca", "4e", 0, 0, 0.1716], ["Sc", "4c", 0, 0.5, 0], ["Si", "4e", 0, 0, 0.3762], ["O", "2a", 0, 0, 0]], "relaxed_in": "r²SCAN", "starting_structure": "a guess, made by putting other elements into a known structure and scaling its cell"}, "values": {"unscreened_plasma_energy_of_free_electrons_eV": null, "polarisation_of_plasmon_and_onset": "none, as they are those of the mean ε", "lowest_plasmon_eV": null, "interband_onset_eV": null, "reflectance_percent": {"450 nm": 45, "550 nm": 36, "633 nm": 39, "650 nm": 40}, "permittivity_at_633_nm": {"ε1": 6.0, "ε2": 11}, "dip_in_reflectance": {"wavelength_nm": 540, "reflectance_percent": 36}, "interband_ε2": {"0.5 eV": 11, "0.75 eV": 14, "1 eV": 12, "1.25 eV": 12, "1.5 eV": 13, "2 eV": 11, "3 eV": 11, "5 eV": 5.6}, "colour_CIELAB": {"L*": 68, "a*": 3, "b*": -7, "C*": 8}, "sunlight_absorbed_by_an_opaque_piece_percent": 59, "daylight_through_a_10_nm_film_percent": 37, "width_of_hyperbolic_range_eV": 0.0, "absorption_of_a_small_sphere_in_water_um2_per_um3": {"400 to 700 nm": 15, "700 to 1350 nm": 5.0}, "mean_interband_ε2_from_800_to_2500_nm": 13}, "ground_state": {"method": "r²SCAN", "program": "dft", "energy_above_hull_meV_per_atom": 0, "magnetic_order": "none"}, "notes_on_the_results": {"notes": ["In this method it is a semimetal, whose few free carriers depend on how the Fermi level is smeared. Their plasma energy comes out about 1.3 eV (1.4 across c and 1.1 along c), which is too rough to count as a value, and the plasmon gets none either.", "Up to 8 eV, the mean ε₂ of the transitions between bands has local peaks of 15 at 0.7 eV, 15 at 1.7 eV, 16 at 2.6 eV and 6.6 at 5.9 eV. It is already over 1 at 0.3 eV, the lowest energy that is looked at, so no onset is given.", "Between 0.5 and 5 eV, a small sphere of it in water absorbs with its most prominent peak at 4.52 eV, where its cross-section for each volume is 75 μm² per μm³ and ε is −0.88 + 4.3i for the polarisation that absorbs most. The sphere's plasmon needs ε₁ near −3.5 and a small ε₂.", "From 5.16 eV to 5.98 eV, ε₁ is negative for one polarisation and positive for another, and that is the widest of several such stretches. But to count as hyperbolic it has to be larger in size than ε₂ in both, and no such range is 0.05 eV wide. Within that stretch it comes nearest at 5.48 eV, where ε is 1.2 + 6.3i across c and −1.0 + 6.3i along c.", "The remaining notes are on the crystal's structure and ground state.", "The ground state's bands, in r²SCAN, touch or overlap only slightly, and that functional can close a real gap."]}, "run_times": {"this_property": ["r²SCAN single point with independent-particle optics (7 atoms, 400 k-points, 62 empty bands): 8.0 min on 4 vCPUs (AMD EPYC)."]}}